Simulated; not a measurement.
{"formula": "MgTiPt2", "space_group": "P4/mmm", "property": "magnetic ground state among collinear orders", "method": {"name": "r²SCAN", "program": "dft", "known_error": "On metals with no moment on V to Ni or in an f shell in our tests, it told rightly whether a magnet has a net moment or is an antiferromagnet in 4 of 7, gave moments to 7 of 18 that have no magnetic order, and made weak magnets' moments several times too large. Its competing phases and elements may have used one too. Put on one zero, their energies agreed within 0.13 meV per atom in nine of ten, but about one magnetic run in fifty ended in another state."}, "notes": ["The moments are spins alone, and a site's is that within a sphere whose radius is about 0.4 of its atom's shortest bond.", "The values with spin–orbit coupling rest on a further run, with no atom moved and the spins started along c. All the others leave it out.", "r²SCAN can give a metal moments that are too large, or that the real one lacks, and can choose the wrong order."], "caution": "Some of these results are doubtful; see the notes after them.", "values": {"magnetic_order": "antiferromagnetic", "kind_of_order_is_decided_in_this_method": false, "net_moment_μB_per_formula_unit": 0.0, "site_moments_μB": {"Ti": [0.57, -0.57]}, "with_spin_orbit": {"sizes_of_spin_moments_μB": {"Ti": 0.55}}, "without_it_on_the_same_k_points": {"sizes_of_spin_moments_μB": {"Ti": 0.56}}, "list_of_orders": [{"order": "the ground state's order (spins opposed in none of the Ti–Ti pairs at 2.90 Å and all at 7.37 Å)", "energy_meV_per_magnetic_atom": -3.0}, {"order": "spins opposed in none of the Ti–Ti pairs at 2.90 Å and half at 7.37 Å", "energy_meV_per_magnetic_atom": -0.1}, {"order": "parallel spins", "energy_meV_per_magnetic_atom": 0}, {"order": "spins opposed in 1/4 of the Ti–Ti pairs at 2.90 Å and all at 7.37 Å", "energy_meV_per_magnetic_atom": 27}]}, "structure": {"cell": {"a": 2.896, "c": 7.371}, "sites": [["Mg", "1a", 0, 0, 0], ["Ti", "1b", 0, 0, 0.5], ["Pt", "2h", 0.5, 0.5, 0.2545]], "relaxed_in": "r²SCAN", "starting_structure": "a calculated one from the Alexandria database"}, "ground_state": {"method": "r²SCAN", "program": "dft", "energy_above_hull_meV_per_atom": 0}, "notes_on_the_results": {"notes": ["By their coarse meshes of k-points, the list's energies can be several meV off.", "Learned potentials relaxed some other structures of this formula and put them higher, and DFT didn't calculate them, so one may still be lower.", "The magnetic order is undecided, since the lowest states are too close to rank with confidence. One of them has a net moment of 0.6 μB per formula unit, and the values are for another. Spins are parallel out to 6.48 Å, and opposed in all of the Ti–Ti pairs at 7.37 Å and in all at 7.92 Å. The spins form alternating (001) layers, 7.4 Å apart.", "This is the lowest state found from 11 collinear starts. The list's distances and energies, per Ti, are from rougher runs with fewer k-points, on the structure relaxed from parallel spins. With the full k-points, and relaxed only where that promised a gain, this state lies 3.7 meV per Ti below parallel spins. Relaxing this order promised next to no gain, so its structure is the one to which the parallel start relaxed. The list leaves out further states, from +28 up."]}}